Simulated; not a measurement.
{"material": "amorphous SiO₂/largely crystalline HfO₂ with an oxide layer of 75% Sr and 25% Li", "family": "dipole layers between amorphous silica and largely crystalline hafnia", "design": {"dopant": "Sr", "codopant": "Li", "share": 25}, "added_cations_1e14_per_cm2": {"Li": 1.81, "Sr": 5.44}, "method": "Learned potentials made this structure. NEP89 quenched the two films, and PET-MAD relaxed them, and then, with every mass set to 25 u, melted the middle of the stack at 5000 K, held it at 3200 K for 4.5 ps, cooled it to 1400 K in 9 ps and then to 100 K, and relaxed it. r²SCAN at 500 eV (PAW, Γ point, dipole correction) then relaxed it for up to 12 steps, towards 0.12 eV/Å. Atoms tagged 0 stayed where the potentials put them, and those tagged 2 moved as one body. The undoped stacks' and crystalline oxides' values were calculated beforehand in the DFT code, with the same PAW files. A threshold shift is the vacuum step of a blank, which is the same stack with a layer of HfO₂, less this stack's.", "check_against_measurements": "This method missed its check: for six elements, differences between mean shifts were 0.32 V off, where 0.25 was allowed and predicting no change gives 0.44. That supports a large change's direction, and not its size. The other quantities are unchecked. No measured shift was compared for Li. Measured with Sr alone, in other stacks: the most negative of five caps of unknown dose (Kirsch et al., Applied Physics Letters, 2008), whose shifts were 0.25 to 0.6 V in size (Sivasubramani et al., VLSI Symposium 2007).", "limits": "There is no silicon channel, gate metal or fixed charge, and the layer was put at the interface by hand. The potentials have no explicit long-range electrostatics. PET-MAD's energies favour large dipoles more than r²SCAN's do, so it probably exaggerates differences between layers. The slab's free faces can set its gap. The melt's height is fixed by an assumed volume for each oxide, which the added thickness mostly repeats.", "note": "This is one small glass. Its step scatters from glass to glass by 0.6 to 1.2 V, depending on the layer, so only the mean of many is a prediction. A state's shares are as the DFT code divides it among the atoms, and another division would give other shares.", "zero_of_the_shifts": "The blank only adds HfO₂ to HfO₂, which should shift nothing, yet its vacuum step lies 0.26 ± 0.05 V from that of the stack with no layer, for an unknown cause. So the zero of these shifts is unsure by about that much, and those from the blank were mostly more negative than the measured ones.", "threshold_shift_of_all_cells_V": {"mean": -1.219, "standard_error": 0.075, "cells": 128, "mean_from_the_stack_with_no_layer": -0.954}, "r2SCAN": {"vacuum_step_hafnia_less_silica_eV": -0.102, "slab_gap_eV": 3.94, "highest_filled_state_shares": {"Si": 0.0, "O": 0.95, "Hf": 0.05, "Sr": 0.0, "Li": 0.0}, "lowest_empty_state_shares": {"Si": 0.13, "O": 0.64, "Hf": 0.01, "Sr": 0.21, "Li": 0.01}, "threshold_shift_V": -1.739, "largest_force_left_eV_per_angstrom": 0.089, "dopants": {"Li": {"effective_coordination_number": 3.36, "oxygen_bond_angstrom": 1.948, "share_of_its_oxygens_on_Si": 0.0, "share_of_its_oxygens_on_Hf": 1.0}, "Sr": {"effective_coordination_number": 4.77, "oxygen_bond_angstrom": 2.515, "share_of_its_oxygens_on_Si": 0.48, "share_of_its_oxygens_on_Hf": 0.64}}, "Si_O_Si_bridges": 42, "oxygens_on_one_Si": 12, "O_O_bonds": 0}, "structure_from_the_learned_potentials": {"cell_angstrom": [10.5, 10.5, 29.0], "elements": "Si O O O O Si Si O O O Si O Si O O Si Si O Si Si O O O O O O O Si O O Si O O O O O O O Si O Si Si O O Si O Si O O O O Si O O O O Si O O O Si O O Si O O Si O O Si Si Si O O O O Hf O O Hf Hf O O O O O Hf O O O O O Hf O O O Hf O O O O O O Hf O O Hf Hf Hf O O O O O Hf O O Hf Hf Hf O O Hf O O Hf O O O O Hf Hf O O Hf O Hf O Hf Hf O Hf Hf O O O Sr O Sr O Sr Sr Sr O Li O Li O Sr", "tags": "111110100100100011010101010011010011110010011010100100100001111001011011112111211211121112121122212211112122121221111112222221212122112222122222111111111111111", "positions_angstrom": [[7.619, 9.219, 13.697], [6.434, 6.11, 10.207], [2.719, 4.669, 14.504], [8.965, 8.539, 13.02], [7.334, 3.542, 16.128], [1.683, 9.349, 5.981], [7.938, 5.526, 10.072], [3.358, 4.165, 8.577], [4.925, 0.256, 5.738], [0.57, 7.767, 11.439], [9.61, 0.079, 6.165], [5.833, 0.377, 8.205], [3.472, 2.215, 11.438], [0.012, 7.313, 8.857], [5.95, 8.423, 5.409], [5.747, 9.278, 8.475], [8.353, 2.366, 10.088], [4.75, 1.357, 12.14], [7.364, 8.308, 6.253], [6.427, 1.258, 12.322], [2.105, 6.207, 7.824], [3.887, 2.739, 19.455], [8.967, 1.576, 5.987], [9.64, 2.168, 14.931], [4.511, 8.769, 7.53], [5.451, 8.613, 9.931], [7.072, 8.589, 7.836], [4.584, 9.181, 5.936], [9.899, 2.039, 10.623], [3.464, 3.76, 11.705], [1.116, 0.447, 8.286], [7.224, 1.513, 10.887], [8.209, 4.13, 6.677], [3.106, 8.949, 5.258], [5.246, 0.374, 18.145], [4.237, 5.746, 16.526], [6.558, 8.002, 14.073], [9.274, 6.051, 10.868], [8.014, 2.541, 6.909], [8.266, 6.064, 8.578], [6.124, 6.63, 13.258], [0.682, 6.831, 7.452], [0.907, 7.991, 6.374], [10.309, 10.406, 11.998], [5.202, 7.09, 10.47], [1.533, 2.036, 8.271], [10.5, 8.878, 12.543], [8.243, 2.182, 8.481], [1.382, 5.554, 10.219], [2.145, 10.183, 7.293], [6.48, 2.259, 6.501], [0.59, 0.967, 11.076], [10.131, 0.107, 7.723], [10.202, 5.732, 6.796], [7.998, 3.936, 10.376], [7.892, 6.78, 6.084], [8.597, 5.654, 7.028], [3.987, 2.076, 7.311], [8.492, 9.428, 5.846], [1.14, 8.905, 13.632], [0.14, 6.69, 10.321], [3.8, 6.424, 9.919], [5.797, 1.215, 15.602], [5.31, 1.259, 6.942], [0.48, 10.253, 5.287], [3.618, 1.87, 9.846], [3.064, 2.584, 8.509], [1.123, 0.046, 9.835], [5.0, 7.189, 12.096], [2.675, 5.5, 9.144], [3.818, 5.721, 14.993], [0.262, 3.892, 18.96], [2.594, 0.89, 15.084], [7.236, 0.225, 20.105], [2.006, 9.287, 21.928], [8.093, 10.014, 15.021], [8.75, 7.158, 19.502], [4.884, 7.691, 18.25], [9.005, 9.287, 21.927], [3.206, 7.731, 16.908], [1.945, 6.648, 19.678], [3.756, 8.961, 23.741], [2.563, 8.39, 18.939], [3.861, 2.951, 16.667], [0.253, 7.723, 19.84], [2.002, 1.314, 21.727], [3.663, 4.367, 18.079], [0.391, 5.161, 19.984], [3.747, 5.578, 20.05], [5.505, 4.035, 21.927], [9.218, 8.82, 18.236], [9.006, 4.039, 21.93], [5.712, 6.473, 19.59], [7.47, 5.384, 20.087], [3.755, 1.268, 23.681], [0.254, 6.52, 23.692], [3.757, 10.4, 22.21], [8.648, 0.965, 17.448], [7.256, 6.519, 23.686], [2.006, 4.038, 21.926], [1.919, 0.55, 17.924], [7.046, 8.006, 19.838], [3.695, 0.297, 20.186], [5.547, 1.54, 19.668], [0.258, 3.709, 23.74], [10.486, 2.541, 19.804], [5.505, 7.814, 23.317], [0.254, 10.402, 22.212], [7.877, 1.566, 15.678], [7.254, 3.709, 23.742], [4.165, 9.329, 16.176], [0.254, 8.962, 23.74], [9.003, 1.315, 21.73], [6.724, 10.177, 12.705], [4.064, 0.859, 16.482], [7.058, 2.212, 13.443], [0.251, 0.12, 20.008], [8.842, 1.22, 19.452], [7.589, 4.386, 17.974], [9.005, 7.815, 23.318], [9.006, 6.566, 21.733], [3.757, 6.518, 23.689], [5.505, 2.563, 23.316], [5.503, 1.314, 21.731], [0.255, 1.268, 23.683], [2.101, 1.581, 19.593], [7.254, 8.96, 23.741], [2.207, 5.908, 17.859], [5.503, 6.562, 21.733], [9.64, 4.108, 17.853], [9.005, 2.563, 23.316], [2.004, 7.816, 23.321], [7.314, 2.644, 19.194], [7.922, 6.359, 17.803], [0.256, 5.154, 22.218], [5.506, 9.285, 21.925], [3.756, 5.152, 22.216], [7.256, 1.268, 23.688], [0.673, 9.234, 18.512], [7.256, 5.151, 22.215], [2.004, 6.566, 21.736], [2.006, 2.564, 23.313], [7.257, 10.402, 22.214], [3.755, 3.71, 23.741], [5.206, 5.576, 14.107], [3.251, 7.224, 14.737], [3.552, 9.514, 13.793], [5.622, 4.748, 18.409], [1.501, 2.994, 15.701], [1.331, 8.567, 16.705], [6.889, 9.056, 17.413], [8.407, 4.091, 13.751], [0.341, 10.325, 15.374], [1.936, 1.561, 11.804], [5.481, 3.148, 15.504], [1.705, 3.411, 18.331], [4.193, 9.401, 19.064], [7.368, 5.871, 12.704], [2.663, 5.801, 12.397]]}, "structure_after_r2SCAN": {"cell_angstrom": [10.5, 10.5, 29.0], "elements": "Si O O O O Si Si O O O Si O Si O O Si Si O Si Si O O O O O O O Si O O Si O O O O O O O Si O Si Si O O Si O Si O O O O Si O O O O Si O O O Si O O Si O O Si O O Si Si Si O O O O Hf O O Hf Hf O O O O O Hf O O O O O Hf O O O Hf O O O O O O Hf O O Hf Hf Hf O O O O O Hf O O Hf Hf Hf O O Hf O O Hf O O O O Hf Hf O O Hf O Hf O Hf Hf O Hf Hf O O O Sr O Sr O Sr Sr Sr O Li O Li O Sr", "tags": "111110100100100011010101010011010011110010011010100100100001111001011011112111211211121112121122212211112122121221111112222221212122112222122222111111111111111", "positions_angstrom": [[7.51, 9.258, 13.785], [6.47, 6.121, 10.275], [2.533, 4.688, 14.634], [8.856, 8.597, 13.084], [7.2, 3.525, 16.414], [1.683, 9.349, 5.981], [7.959, 5.535, 10.075], [3.358, 4.165, 8.577], [4.925, 0.256, 5.738], [0.503, 7.823, 11.497], [9.61, 0.079, 6.165], [5.833, 0.377, 8.205], [3.457, 2.196, 11.431], [0.012, 7.313, 8.857], [5.95, 8.423, 5.409], [5.747, 9.278, 8.475], [8.358, 2.376, 10.101], [4.743, 1.405, 12.149], [7.364, 8.308, 6.253], [6.409, 1.312, 12.392], [2.105, 6.207, 7.824], [3.826, 2.742, 19.721], [8.967, 1.576, 5.987], [9.491, 2.14, 15.203], [4.511, 8.769, 7.53], [5.466, 8.604, 9.925], [7.072, 8.589, 7.836], [4.584, 9.181, 5.936], [9.912, 2.027, 10.576], [3.411, 3.749, 11.654], [1.116, 0.447, 8.286], [7.241, 1.574, 10.962], [8.209, 4.13, 6.677], [3.106, 8.949, 5.258], [5.133, 0.372, 18.419], [4.095, 5.676, 16.681], [6.423, 8.049, 14.111], [9.264, 6.095, 10.881], [8.014, 2.541, 6.909], [8.266, 6.064, 8.578], [5.997, 6.652, 13.342], [0.682, 6.831, 7.452], [0.907, 7.991, 6.374], [10.263, 10.413, 11.982], [5.21, 7.086, 10.482], [1.533, 2.036, 8.271], [10.397, 8.919, 12.617], [8.243, 2.182, 8.481], [1.401, 5.619, 10.244], [2.145, 10.183, 7.293], [6.48, 2.259, 6.501], [0.577, 0.949, 11.067], [10.131, 0.107, 7.723], [10.202, 5.732, 6.796], [8.03, 3.953, 10.342], [7.892, 6.78, 6.084], [8.597, 5.654, 7.028], [3.987, 2.076, 7.311], [8.492, 9.428, 5.846], [0.98, 8.966, 13.76], [0.141, 6.741, 10.355], [3.838, 6.414, 9.878], [5.627, 1.226, 15.853], [5.31, 1.259, 6.942], [0.48, 10.253, 5.287], [3.613, 1.854, 9.836], [3.064, 2.584, 8.509], [1.127, 0.025, 9.828], [4.956, 7.186, 12.094], [2.675, 5.5, 9.144], [3.612, 5.751, 15.167], [0.147, 3.856, 19.247], [2.413, 0.856, 15.384], [7.127, 0.208, 20.395], [1.904, 9.284, 22.228], [7.955, 10.013, 15.144], [8.646, 7.172, 19.832], [4.778, 7.636, 18.491], [8.903, 9.284, 22.226], [3.086, 7.697, 17.185], [1.838, 6.604, 19.971], [3.655, 8.958, 24.04], [2.476, 8.346, 19.234], [3.687, 2.927, 16.938], [0.159, 7.692, 20.112], [1.9, 1.311, 22.026], [3.57, 4.354, 18.337], [0.27, 5.133, 20.263], [3.646, 5.56, 20.337], [5.403, 4.032, 22.226], [9.103, 8.948, 18.646], [8.904, 4.036, 22.23], [5.585, 6.453, 19.886], [7.35, 5.381, 20.367], [3.653, 1.265, 23.98], [0.152, 6.517, 23.991], [3.655, 10.397, 22.51], [8.438, 0.932, 17.685], [7.154, 6.516, 23.986], [1.905, 4.036, 22.225], [1.896, 0.54, 18.238], [6.906, 7.988, 20.101], [3.612, 0.298, 20.481], [5.448, 1.517, 19.966], [0.156, 3.706, 24.04], [10.344, 2.51, 20.079], [5.403, 7.812, 23.616], [0.153, 10.399, 22.511], [7.717, 1.535, 15.925], [7.152, 3.706, 24.042], [4.021, 9.316, 16.45], [0.153, 8.96, 24.039], [8.901, 1.312, 22.03], [6.685, 10.228, 12.758], [3.899, 0.835, 16.784], [6.98, 2.23, 13.57], [0.198, 0.123, 20.304], [8.735, 1.149, 19.713], [7.518, 4.368, 18.28], [8.903, 7.812, 23.617], [8.905, 6.563, 22.032], [3.655, 6.516, 23.988], [5.403, 2.56, 23.616], [5.401, 1.311, 22.03], [0.153, 1.266, 23.983], [2.018, 1.582, 19.904], [7.152, 8.957, 24.041], [2.129, 5.892, 18.135], [5.401, 6.559, 22.033], [9.567, 4.044, 18.09], [8.904, 2.561, 23.616], [1.903, 7.813, 23.62], [7.236, 2.623, 19.483], [7.979, 6.33, 18.11], [0.154, 5.151, 22.517], [5.404, 9.282, 22.224], [3.654, 5.15, 22.515], [7.154, 1.265, 23.987], [0.603, 9.226, 18.838], [7.154, 5.148, 22.514], [1.902, 6.563, 22.035], [1.904, 2.561, 23.612], [7.155, 10.399, 22.513], [3.653, 3.707, 24.04], [4.939, 5.712, 14.166], [3.016, 7.254, 15.022], [3.374, 9.523, 14.094], [5.535, 4.778, 18.629], [1.341, 3.002, 15.954], [1.202, 8.559, 17.008], [6.781, 9.077, 17.767], [8.257, 4.118, 14.127], [0.154, 10.241, 15.622], [1.929, 1.531, 11.794], [5.326, 3.141, 15.932], [1.62, 3.401, 18.676], [4.068, 9.394, 19.343], [7.244, 5.819, 12.905], [2.719, 5.735, 12.464]]}, "run_times": ["melt and quench of 2 cells with the learned potential PET-MAD, 64 runs (159 atoms): 2,457 to 6,247 s each on 4 vCPUs (AMD EPYC, Intel Xeon).", "r²SCAN relaxation, 128 runs (159 atoms): 148 to 805 s each on 16 vCPUs (AMD EPYC, Intel Xeon).", "HSE06 single point, 4 runs (159 atoms): 485 to 818 s each on 16 vCPUs (AMD EPYC, Intel Xeon)."]}